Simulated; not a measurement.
{"material": "amorphous Y₀.₆B₀.₄O₁.₂₉N₀.₁₄ on 4H-SiC", "family": "amorphous insulators on GaN and silicon carbide", "design": {"channel": "4H-SiC", "host": "Y", "guest": "B", "share": 0.4, "nitrogen": 0.1}, "what": "one cell of amorphous Y₀.₆B₀.₄O₁.₂₉N₀.₁₄", "formula": "Y27B18N7O57", "method": "Quenched from the melt with the learned potential PET-MAD, which also gave the vibrations, and relaxed with its cell in r²SCAN (our DFT code). The gap with vibrations is from one snapshot, so its difference from the gap at rest is noisy. A gap is at Γ. It passes over one filled level for every 20 anions, and up to as many empty ones that are spread over fewer than ten atoms. The optical permittivity is from r²SCAN in VASP.", "check_against_measurements": {"summary": "Barriers for holes were compared with 18 photoemission values from three groups, mostly of simple oxides on GaN. A change of insulator within one group's values was 0.63 eV off, against 1.03 eV for predicting no change, but among the metal oxides alone it was hardly better than predicting no change. Barriers for electrons failed the same check (1.6 eV off, no better than no change), and oxynitrides, the interface's own dipole and the other properties are unchecked.", "properties": {"barrier for holes": {"bar": "missed, with an error in a change of 0.63 eV, where 0.5 was allowed and predicting no change gives 1.03", "least_change_taken_as_resolved": "0.65 eV"}}, "failed": {"barrier for electrons": "an error in a change of 1.63 eV, against a bar of 0.50 and 1.60 for predicting no change"}}, "known_limit": "Against 12 measured cases on GaN and SiC, ten of this method's conduction edges were within about 0.8 eV, as often high as low. MgO's was about 3 eV too low, and that of an oxide of Al and Ti 1.5 eV too high. So a change in the barrier for electrons between insulators was no better than predicting none.", "caveats": ["By our own rule, a cell is partly crystallised if its cations' strongest Bragg peak is over half a perfect crystal's. Glassy ones have 0.15 to 0.4 of it, and some lie between.", "The hybrid's gaps of these glasses can miss those of real films by about 2 eV either way. Silica's is 9.9 eV against a measured 8.9 (Afanas'ev and Stesmans, 2000), and MgO's barriers on GaN are 2.3 eV for holes and 0.1 for electrons, against a measured 1.2 and 2.8 (Supardan and colleagues, 2019)."], "quench_ps": 13.8, "partly_crystallised": false, "density_g_cm3": 4.129, "optical_permittivity_zz": 3.453, "gap_ev": {"r2scan": 4.271, "hse06": 5.241, "dielectric_dependent_pbe0": 6.321, "dielectric_dependent_pbe0_with_vibrations": 5.934}, "cations": {"B": {"anions_around": 2.944, "median_bond_angstrom": 1.385}, "Y": {"anions_around": 6.519, "median_bond_angstrom": 2.314}}, "largest_force_left_ev_angstrom": 0.047, "structure_from_learned_potential": {"lattice_angstrom": [[11.358, 0.0, 0.0], [0.0, 11.358, 0.0], [0.0, 0.0, 11.358]], "sites_fractional": [["O", 0.0234, 0.4146, 0.75], ["O", 0.3021, 0.9523, 0.9329], ["O", 0.6779, 0.949, 0.2291], ["Y", 0.3983, 0.4213, 0.5687], ["N", 0.8774, 0.6543, 0.575], ["O", 0.2192, 0.6077, 0.2193], ["Y", 0.578, 0.5955, 0.3862], ["Y", 0.3543, 0.5426, 0.8765], ["Y", 0.4715, 0.8229, 0.8967], ["O", 0.183, 0.0035, 0.5882], ["Y", 0.8092, 0.8035, 0.2412], ["O", 0.5547, 0.6226, 0.9324], ["N", 0.81, 0.9378, 0.7122], ["Y", 0.1766, 0.2821, 0.7058], ["Y", 0.834, 0.2584, 0.0562], ["O", 0.6696, 0.3394, 0.9747], ["B", 0.0412, 0.3504, 0.1803], ["Y", 0.2636, 0.98, 0.1407], ["O", 0.7915, 0.421, 0.1653], ["O", 0.4196, 0.7006, 0.7539], ["B", 0.3499, 0.8205, 0.3816], ["B", 0.2029, 0.5049, 0.165], ["B", 0.8493, 0.7052, 0.4628], ["Y", 0.455, 0.1303, 0.7388], ["O", 0.6599, 0.8813, 0.5643], ["N", 0.3274, 0.8866, 0.4871], ["B", 0.2204, 0.8927, 0.5574], ["O", 0.7952, 0.0782, 0.3421], ["O", 0.111, 0.8601, 0.0786], ["N", 0.0464, 0.3132, 0.059], ["B", 0.8224, 0.5784, 0.6458], ["O", 0.5505, 0.1722, 0.9214], ["O", 0.0926, 0.5997, 0.4456], ["O", 0.1681, 0.1325, 0.0481], ["Y", 0.2868, 0.1024, 0.4521], ["O", 0.398, 0.1401, 0.1345], ["B", 0.5608, 0.2918, 0.9533], ["N", 0.9548, 0.3208, 0.269], ["O", 0.0091, 0.174, 0.6702], ["B", 0.997, 0.8861, 0.1101], ["O", 0.921, 0.3971, 0.5213], ["O", 0.7504, 0.6785, 0.3925], ["O", 0.4679, 0.426, 0.3867], ["Y", 0.0117, 0.9345, 0.68], ["Y", 0.8286, 0.7725, 0.8861], ["B", 0.7177, 0.8599, 0.671], ["B", 0.8231, 0.3458, 0.4742], ["O", 0.7731, 0.3882, 0.3698], ["O", 0.1734, 0.6105, 0.8202], ["O", 0.4404, 0.8806, 0.1113], ["Y", 0.7225, 0.0678, 0.8373], ["N", 0.4995, 0.5326, 0.2051], ["B", 0.4565, 0.43, 0.2663], ["Y", 0.163, 0.7912, 0.9018], ["O", 0.4604, 0.9436, 0.7351], ["O", 0.6391, 0.1323, 0.6822], ["O", 0.4346, 0.1614, 0.3407], ["Y", 0.0816, 0.6188, 0.6412], ["O", 0.1363, 0.4188, 0.228], ["O", 0.8445, 0.2097, 0.8708], ["O", 0.9002, 0.8679, 0.0418], ["O", 0.7115, 0.1396, 0.1559], ["Y", 0.5912, 0.5799, 0.7425], ["B", 0.0619, 0.1819, 0.0684], ["O", 0.2082, 0.4387, 0.5818], ["O", 0.9797, 0.9094, 0.2303], ["O", 0.1299, 0.9775, 0.826], ["O", 0.95, 0.659, 0.1915], ["O", 0.9559, 0.0586, 0.5077], ["Y", 0.7497, 0.0606, 0.5387], ["O", 0.7679, 0.6658, 0.0895], ["B", 0.7301, 0.0583, 0.2446], ["Y", 0.8623, 0.3227, 0.7127], ["O", 0.35, 0.2273, 0.6015], ["O", 0.3248, 0.7097, 0.9844], ["Y", 0.0873, 0.7302, 0.313], ["O", 0.4509, 0.7526, 0.3684], ["O", 0.5206, 0.6, 0.5606], ["O", 0.9375, 0.6051, 0.9844], ["Y", 0.5604, 0.0243, 0.087], ["Y", 0.4766, 0.8041, 0.6013], ["O", 0.1838, 0.0711, 0.2947], ["O", 0.9939, 0.7733, 0.7932], ["B", 0.415, 0.2087, 0.2359], ["O", 0.2365, 0.3741, 0.8588], ["Y", 0.9953, 0.0984, 0.3094], ["O", 0.1012, 0.2106, 0.4826], ["O", 0.404, 0.3307, 0.2096], ["O", 0.6759, 0.7671, 0.7406], ["O", 0.271, 0.8237, 0.2871], ["O", 0.969, 0.1185, 0.1103], ["Y", 0.6347, 0.511, 0.0635], ["B", 0.2341, 0.0267, 0.8628], ["Y", 0.0841, 0.4138, 0.4268], ["B", 0.84, 0.3808, 0.2677], ["O", 0.6428, 0.9259, 0.9457], ["B", 0.0226, 0.1491, 0.5536], ["O", 0.2738, 0.1374, 0.8313], ["Y", 0.0746, 0.4737, 0.9187], ["O", 0.1523, 0.8002, 0.5969], ["O", 0.7748, 0.2573, 0.5368], ["O", 0.9207, 0.7885, 0.4118], ["Y", 0.385, 0.7007, 0.1654], ["B", 0.8889, 0.6363, 0.09], ["O", 0.4616, 0.4415, 0.741], ["N", 0.776, 0.5068, 0.7243], ["Y", 0.2939, 0.2821, 0.0155], ["O", 0.2415, 0.4779, 0.0561], ["O", 0.4659, 0.3631, 0.9712]]}, "structure_after_r2scan": {"lattice_angstrom": [[11.382, 0.127, -0.085], [0.127, 11.047, 0.07], [-0.085, 0.07, 11.533]], "sites_fractional": [["O", 0.027, 0.4156, 0.7458], ["O", 0.3026, 0.9498, 0.9339], ["O", 0.6761, 0.9503, 0.2295], ["Y", 0.4003, 0.4219, 0.5684], ["N", 0.883, 0.6658, 0.579], ["O", 0.2214, 0.6061, 0.2188], ["Y", 0.585, 0.5925, 0.3908], ["Y", 0.3545, 0.5396, 0.874], ["Y", 0.4725, 0.8196, 0.895], ["O", 0.1769, 0.0016, 0.5864], ["Y", 0.8107, 0.802, 0.2429], ["O", 0.5644, 0.6263, 0.9296], ["N", 0.8058, 0.9414, 0.7073], ["Y", 0.1772, 0.2799, 0.7037], ["Y", 0.8332, 0.2564, 0.05], ["O", 0.669, 0.3454, 0.9646], ["B", 0.0385, 0.3511, 0.1786], ["Y", 0.2637, 0.9797, 0.1414], ["O", 0.7886, 0.4171, 0.1626], ["O", 0.4212, 0.6942, 0.7533], ["B", 0.3495, 0.8162, 0.385], ["B", 0.2009, 0.5032, 0.1634], ["B", 0.8536, 0.7106, 0.4647], ["Y", 0.4551, 0.1395, 0.7369], ["O", 0.656, 0.8859, 0.5618], ["N", 0.3214, 0.8775, 0.4908], ["B", 0.2165, 0.887, 0.5614], ["O", 0.7906, 0.0849, 0.3399], ["O", 0.1102, 0.8601, 0.0801], ["N", 0.0421, 0.315, 0.0593], ["B", 0.8274, 0.5912, 0.651], ["O", 0.5476, 0.1757, 0.9203], ["O", 0.093, 0.5999, 0.4432], ["O", 0.1683, 0.132, 0.043], ["Y", 0.2822, 0.0979, 0.452], ["O", 0.3989, 0.1381, 0.1376], ["B", 0.5596, 0.2978, 0.9507], ["N", 0.9556, 0.3212, 0.2678], ["O", 0.0091, 0.1726, 0.6673], ["B", 0.9955, 0.8873, 0.1102], ["O", 0.9245, 0.3995, 0.5163], ["O", 0.7546, 0.68, 0.3971], ["O", 0.4642, 0.4262, 0.3889], ["Y", 0.0076, 0.9319, 0.6835], ["Y", 0.8214, 0.7705, 0.8925], ["B", 0.7149, 0.8617, 0.6678], ["B", 0.8238, 0.3529, 0.4721], ["O", 0.7747, 0.3939, 0.3661], ["O", 0.1737, 0.611, 0.8201], ["O", 0.4431, 0.8781, 0.1109], ["Y", 0.7198, 0.0692, 0.8327], ["N", 0.505, 0.5328, 0.2097], ["B", 0.4577, 0.4306, 0.2697], ["Y", 0.161, 0.7918, 0.9051], ["O", 0.4623, 0.9467, 0.7357], ["O", 0.6371, 0.1415, 0.6796], ["O", 0.4292, 0.1557, 0.343], ["Y", 0.0867, 0.6078, 0.6387], ["O", 0.1348, 0.4168, 0.2258], ["O", 0.8453, 0.2087, 0.8671], ["O", 0.8977, 0.8689, 0.0446], ["O", 0.7102, 0.1423, 0.1505], ["Y", 0.5942, 0.5704, 0.7461], ["B", 0.0615, 0.1807, 0.0672], ["O", 0.2093, 0.4416, 0.5828], ["O", 0.9799, 0.9072, 0.2295], ["O", 0.132, 0.9787, 0.8227], ["O", 0.9519, 0.6515, 0.1946], ["O", 0.952, 0.0607, 0.5053], ["Y", 0.7456, 0.0664, 0.5368], ["O", 0.768, 0.6658, 0.0952], ["B", 0.7273, 0.0623, 0.2429], ["Y", 0.8644, 0.3243, 0.7099], ["O", 0.3472, 0.2254, 0.5965], ["O", 0.3292, 0.7046, 0.9844], ["Y", 0.0893, 0.7319, 0.3104], ["O", 0.4528, 0.7494, 0.3727], ["O", 0.5275, 0.5934, 0.5639], ["O", 0.9342, 0.5992, 0.9908], ["Y", 0.5622, 0.0219, 0.0828], ["Y", 0.4796, 0.8027, 0.6046], ["O", 0.1809, 0.0744, 0.2922], ["O", 0.9876, 0.7786, 0.8078], ["B", 0.4136, 0.2062, 0.2391], ["O", 0.2368, 0.3715, 0.8587], ["Y", 0.992, 0.0976, 0.3099], ["O", 0.1017, 0.2099, 0.4841], ["O", 0.4041, 0.3316, 0.2121], ["O", 0.6719, 0.7679, 0.7368], ["O", 0.2733, 0.8248, 0.2884], ["O", 0.9718, 0.1148, 0.1101], ["Y", 0.6341, 0.5122, 0.0666], ["B", 0.2361, 0.0259, 0.8605], ["Y", 0.0857, 0.4118, 0.4214], ["B", 0.8394, 0.3798, 0.2651], ["O", 0.6468, 0.922, 0.9437], ["B", 0.0222, 0.148, 0.5523], ["O", 0.2765, 0.1374, 0.8279], ["Y", 0.0729, 0.4742, 0.9155], ["O", 0.152, 0.7941, 0.6069], ["O", 0.7699, 0.2691, 0.5379], ["O", 0.9231, 0.7924, 0.4092], ["Y", 0.3857, 0.6983, 0.1668], ["B", 0.8884, 0.6311, 0.0953], ["O", 0.4662, 0.4258, 0.7412], ["N", 0.7854, 0.5167, 0.7297], ["Y", 0.2955, 0.2817, 0.0166], ["O", 0.2357, 0.4773, 0.055], ["O", 0.4655, 0.3711, 0.9773]]}, "run_times": ["r²SCAN and HSE06 on the channel's crystal in our DFT code (8 atoms): 8 s on 16 vCPUs (Intel Xeon).", "melt, quench and vibrations of the glass with PET-MAD, 6 runs (109 atoms): 1,598 to 2,166 s each on 4 vCPUs (AMD EPYC).", "r²SCAN relaxation of the glass in our DFT code, 6 runs (109 atoms): 165 to 963 s each on 16 vCPUs (AMD EPYC, Intel Xeon).", "levels of the glass in our DFT code, once with HSE06 and twice with dielectric-dependent PBE0, 6 runs (109 atoms): 217 to 630 s each on 16 vCPUs (AMD EPYC, Intel Xeon).", "melt and quench of the insulator on the channel with PET-MAD, 10 runs (284 atoms): 657 to 2,037 s each on 16 vCPUs (AMD EPYC, Intel Xeon).", "r²SCAN relaxation of the stack in our DFT code, 10 runs (380 atoms): 227 to 508 s each on 16 vCPUs (AMD EPYC, Intel Xeon)."]}